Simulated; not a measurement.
{"formula": "Cu3Mo2O8(OH)2", "space_group": "P-1", "property": "lattice thermal conductivity", "of": {"temperature_K": 600}, "method": {"name": "the phonons' Boltzmann equation with three-phonon, four-phonon and isotope scattering but none by spins, and wave-like tunnelling between branches, on forces from r²SCAN", "program": "The DFT code, phono3py 4.13 and FourPhonon 1.3, with our own scripts for the force constants", "known_error": "In our tests near 300 K, some in PBEsol, crystals that were too anharmonic for this method or had imaginary modes came out at 0.3 to 4 times the measured value."}, "notes": ["The forces are those of the antiferromagnetic state that was calculated, at 0 K. Heat that the spins carry is left out, and so is their scattering of phonons. That scattering would lower the lattice's part, above all where the spins are disordered. In our test at 300 K, MnF₂, MnO and MnTe, and NiO and Fe₂O₃ with a U, came out at 0.7 to 1.4 times their measured conductivities, but Cr₂O₃ at 3.4 times.", "An element's sites are numbered in the order in which the structure lists them.", "Wavevectors q are in the reciprocal axes of the conventional cell.", "The remaining notes are on the crystal's structure and ground state.", "r²SCAN can choose the wrong magnetic order, or give one to a crystal that really has none."], "caution": "Some of these results are doubtful; see the notes after them.", "structure": {"cell": {"a": 5.385, "b": 5.59, "c": 7.547, "alpha": 103.6, "beta": 106.34, "gamma": 97.33}, "sites": [["Cu", "1a", 0, 0, 0], ["Cu", "2i", 0.2216, 0.5862, 0.1925], ["Mo", "2i", 0.3203, 0.7789, 0.6922], ["O", "2i", 0.0371, 0.7924, 0.7708], ["O", "2i", 0.1079, 0.3196, 0.9413], ["O", "2i", 0.2248, 0.7619, 0.4457], ["O", "2i", 0.4354, 0.9516, 0.1723], ["O", "2i", 0.4423, 0.5068, 0.7299], ["H", "2i", 0.2308, 0.3168, 0.868]], "relaxed_in": "r²SCAN", "starting_structure": "a measured one from the Crystallography Open Database"}, "values": {"conductivity_W_per_m_K": null}, "ground_state": {"method": "r²SCAN", "program": "dft", "energy_above_hull_meV_per_atom": 0, "magnetic_order": "antiferromagnetic"}, "notes_on_the_results": {"notes": ["The conductivity isn't settled, since the calculation gives its phonons a mean width of 13.0% of their frequencies, which is too wide for the method, whose limit is 8%. That width may be the method's error, since the crystal has stiff bonds, with phonons up to 3615 cm⁻¹, and where such bonds swing, as in a molecular ion, this method can overstate four-phonon scattering. Without four-phonon scattering, whose calculated rates are unsure once they are so high, the mean width would be 4.9%. The fitted force constants give no imaginary phonon.", "The solution itself came to 1.54 W/(m K), as a mean over directions. That and the figures below may be far off, and count as no values. In our tests, crystals that were too anharmonic mostly came out at 0.4 to 0.9 times their measured conductivities, but CuI at 4 times. The force constants were fitted to the forces in 70 randomly displaced supercells, with Born charges found by perturbation theory with PBEsol+U, on the crystal as relaxed in that, with a U of 7 eV on Cu and 4.38 eV on Mo.", "By direction, the solution came to 1.61 W/(m K) along a, 1.33 along b and 1.83 along c, and its principal values are 1.15, 1.48 and 2.01. The lowest lies 31° from the normal to a and c.", "The heat capacity is 2.95 MJ/(m³ K). In displacements as large as classical thermal motion's, the cubic forces are 24% of the harmonic ones. The strongest bonds set that figure, which says little of a loosely held atom. Over all the modes, most of which carry little heat, the phonons' widths are on average 13.0% of their frequencies, and would be 4.9% without four-phonon scattering. Four-phonon collisions make 36% of the scattering of those that carry the heat.", "Half of the heat is carried by phonons below 51 cm⁻¹, and nine tenths below 222, in a spectrum that reaches 3615 and whose widest gap runs from 965 to 3595. Half is carried by free paths of over 5.0 nm, in modes that hold 1.0% of the heat capacity. Half is carried by phonons that are faster than 2.3 km/s, and half by those that live longer than 2.0 ps. These medians follow whichever modes still carry the heat, so more scattering can raise them.", "By frequency, in steps of 50 cm⁻¹ from zero, the shares of the heat are 48, 27, 8, 6, 4, 2 and 2%, with 3% above 350. By branch, counted from the lowest at each wavevector, the first 6 carry 23, 31, 15, 2, 2 and 1%, and the other 45 together 25%.", "These are the 8 modes with the largest shares of the heat on this mesh of 405 wavevectors, each with its number of equivalent wavevectors, its frequency, speed and lifetime, and their joint share: branch 2 at q = (0, 1/9, 0), ×2, 18 cm⁻¹, 2.6 km/s, 17 ps, 2.4%; branch 3 at q = (0, 0, 1/5), ×2, 47 cm⁻¹, 4.4 km/s, 4.4 ps, 2.4%; branch 2 at q = (1/9, 0, 0), ×2, 21 cm⁻¹, 3.0 km/s, 12 ps, 2.4%; branch 2 at q = (1/9, −1/9, 0), ×2, 24 cm⁻¹, 2.7 km/s, 12 ps, 1.9%; branch 3 at q = (1/9, 0, 0), ×2, 26 cm⁻¹, 3.6 km/s, 5.8 ps, 1.7%; branch 2 at q = (0, 1/9, −1/5), ×2, 27 cm⁻¹, 2.8 km/s, 8.1 ps, 1.6%; branch 3 at q = (0, 1/9, −1/5), ×2, 43 cm⁻¹, 4.0 km/s, 3.8 ps, 1.6%; branch 2 at q = (0, 0, 1/5), ×2, 28 cm⁻¹, 2.8 km/s, 7.7 ps, 1.6%. The modes nearest Γ also stand for the longer waves that the mesh misses, so their shares, and those of the lowest frequencies, depend on the mesh. The four-phonon rates are sampled at random, so the lifetime and share of a mode that is scattered mostly that way can be far off.", "It would be 36% higher without four-phonon scattering, the same with one isotope of each element, and the same by relaxation times, which treat every collision as resisting the flow. Tunnelling between modes gives 52% of it, or 0.80 W/(m K), which is left out of the shares of the heat above. Our own correction for the longest sound waves, which phono3py's mesh samples poorly, gives 7% of the conductivity. In grains of 100 nm, whose walls scatter every phonon, it is 1.48 W/(m K), or 96% as much. That includes 0.80 W/(m K) of tunnelling, which was calculated again with the walls' scattering added to the modes' widths. Of the heat in those grains, tunnelling aside, half is carried below 55 cm⁻¹ and nine tenths below 233, and the lowest three branches carry 66%. With tunnelling, the conductivity within such a grain is 1.55 W/(m K) along a, 1.27 along b and 1.76 along c. Tunnelling isn't calculated again for the mean values without four-phonon scattering and with one isotope of each element, but is held at 0.80 W/(m K).", "By the fitted force constants, the lowest optical mode at Γ is 63 cm⁻¹, with 45% of its kinetic energy on O (20% on O5 and 14% on O4), 34% on Mo and 22% on Cu (22% on Cu2); and the lowest mode of the waves that double the cell, at q = (0, 0, 1/2), is 49 cm⁻¹, with 48% of its kinetic energy on Cu (27% on Cu2 and 21% on Cu1), 34% on O (11% on O1) and 18% on Mo. A mode can be low because its atoms are heavy, so these shares needn't show which atom is held most loosely.", "At 600 K its phonons are strongly damped. Heat then also shifts their frequencies, which is left out, and can change the value by a third or more. The widths and the four-phonon share may be too high, and the conductivity too low, since the crystal has stiff bonds, with phonons up to 3615 cm⁻¹, and where such bonds swing, as in a molecular ion, this method can overstate four-phonon scattering. Hydrogen's zero-point motion is large, and its effect on the force constants is left out. In our test, r²SCAN gave LiH 1.5 times its measured conductivity, and NaH 3 times a pressed pellet's.", "A separate calculation of its harmonic spectrum, by frozen waves, found no imaginary mode at its own wavevectors.", "The remaining notes are on the crystal's structure and ground state.", "Without a U, the gap in r²SCAN of a compound with moments on an open d shell can be several times too narrow."]}, "run_times": {"this_property": ["Drawing of randomly displaced supercells: 4 s on 4 vCPUs (AMD EPYC).", "r²SCAN single point, 74 runs (spin-polarised): from 25 s (136 atoms, 4 k-points) to 2.8 min (170 atoms, 9 k-points) on 16 vCPUs, summing to 77 min.", "PBEsol+U single point, 3 runs (34 atoms, spin-polarised): from 11 s (24 k-points) to 31 s (112 k-points) on 16 vCPUs (AMD EPYC), summing to 53 s.", "PBEsol+U search for the lowest filling of the orbitals (34 atoms, 8 k-points, spin-polarised, light settings): 55 s on 4 vCPUs (AMD EPYC).", "PBEsol+U relaxation (34 atoms, 24 k-points, spin-polarised, 7 steps): 26 s on 16 vCPUs (AMD EPYC).", "PBEsol+U single point with band energies, 3 runs (34 atoms, 112 k-points, spin-polarised): from 45 s (bands at 25 k-points) to 79 s (bands at 113 k-points) on 16 vCPUs (AMD EPYC), summing to 3.0 min.", "PBEsol+U DFPT permittivity and Born charges with their ground state (34 atoms, 40 k-points, further k-points of its own for the field's response, spin-polarised): 1.9 min on 16 vCPUs (AMD EPYC).", "phono3py and FourPhonon, phonon Boltzmann transport with three-phonon scattering and randomly sampled four-phonon processes, after a fit of force constants to given forces (17 atoms, 405 three-phonon q-points): 12 min on 16 vCPUs (AMD EPYC).", "Together these used 26 vCPU-hours."]}}